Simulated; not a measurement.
{"formula": "Bi4V2O11", "space_group": "P-1", "property": "relaxed structure and formation energy", "method": {"name": "r²SCAN", "program": "dft", "known_error": "On oxides and halides in our tests, it missed measured formation enthalpies by 0.07 eV per atom and volumes by 1% on average. Its competing phases and elements may have used any of our builds. Put on one zero, their energies agreed within 0.13 meV per atom in nine of ten, but about one magnetic run in fifty ended in another state."}, "notes": ["A learned potential took the relaxation's first steps, and DFT finished it. No distortion of lower symmetry was looked for, except any that an order of spins or orbitals brings, so the crystal may be unstable against one.", "The values with spin–orbit coupling rest on a further run, with no atom moved. All the others leave it out. In our tests on four compounds of Pb, formation energies lay 0.12 eV per atom below measured enthalpies on average without the coupling, and 0.03 below with it.", "The hull is built from a list of measured and predicted phases of these elements, in the same method. Most of those were relaxed by a learned potential and then loosely by DFT, which in a few left the potential's cell as it was.", "In our tests the cohesive energies of 22 transition metals missed by 0.4 eV per atom on average, and a compound carries its elements' errors in proportion.", "Without spin–orbit coupling, which lowers free atoms of Tl, Pb, Bi and Po, the cohesive energy is too high.", "A label such as Bi1 counts that element's sites, in the structure's order.", "The formation energy is relative to rhombohedral Bi, bcc V and O₂ molecules."], "caution": "Some of these results are doubtful; see the notes after them.", "structure": {"cell": {"a": 5.675, "b": 5.665, "c": 8.167, "alpha": 72.41, "beta": 86.84, "gamma": 85.68}, "sites": [["Bi", "2i", 0.2508, 0.4685, 0.6642], ["Bi", "2i", 0.2617, 0.085, 0.346], ["V", "2i", 0.2283, 0.7528, 0.0264], ["O", "1a", 0, 0, 0], ["O", "2i", 0.0168, 0.7629, 0.4939], ["O", "2i", 0.1142, 0.4876, 0.1516], ["O", "2i", 0.3386, 0.7291, 0.8324], ["O", "2i", 0.4376, 0.8053, 0.1438], ["O", "2i", 0.4877, 0.2574, 0.4879]], "relaxed_in": "r²SCAN", "before_relaxation": {"source": "a calculated one from the Alexandria database", "space_group": "P-1", "cell": {"a": 5.709, "b": 5.72, "c": 8.269, "alpha": 72.79, "beta": 86.56, "gamma": 85.35}, "sites": [["Bi", "2i", 0.2454, 0.4665, 0.6597], ["Bi", "2i", 0.2667, 0.0814, 0.3453], ["V", "2i", 0.2315, 0.7514, 0.0292], ["O", "1a", 0, 0, 0], ["O", "2i", 0.0104, 0.7634, 0.4848], ["O", "2i", 0.1117, 0.487, 0.1555], ["O", "2i", 0.3479, 0.723, 0.8365], ["O", "2i", 0.4397, 0.8085, 0.1499], ["O", "2i", 0.4922, 0.2533, 0.4911]]}}, "values": {"formation_energy_eV_per_atom": -1.875, "energy_above_hull_meV_per_atom": 11, "cohesive_energy_eV_per_atom": 4.8, "band_gap_eV": 2.47, "gap_is_direct": true, "least_direct_gap_eV": 2.47, "density_g_per_cm3": 7.41, "volume_Å3_per_atom": 14.67, "magnetic_order": "none", "formation_energy_with_spin_orbit_eV_per_atom": -1.758, "band_gap_with_spin_orbit_eV": 2.39, "least_direct_gap_with_spin_orbit_eV": 2.39, "dimensions_of_bonding": 3, "is_polar": false, "nearest_neighbours_Å": {"V–O": 1.66, "Bi–O": 2.22}, "neighbours": {"Bi1 and Bi2": "7 O at 2.22 to 2.73 Å", "V": "4 O at 1.66 to 1.81 Å [VO₄ tetrahedron, angles 104 to 113°]", "O1": "2 V at 1.81 Å (180° apart)", "O2": "4 Bi (3 at 2.22 to 2.36 and 1 at 2.69 Å)", "O3 and O5": "1 V at 1.66 to 1.69 Å and 2 Bi at 2.47 to 2.72 Å", "O4": "1 V at 1.71 Å and 2 Bi at 2.39 and 2.73 Å", "O6": "4 Bi at 2.23 to 2.43 Å"}, "shortest_distances_of_other_pairs_Å": {"V–V": 3.61, "Bi–V": 3.63, "Bi–Bi": 3.67}, "lowest_mixture_of_other_formulas": [{"formula": "BiVO4", "space_group": "I4_1/a", "share_of_atoms": 0.642, "formation_energy_eV_per_atom": -2.116, "structure_is_from": "the Materials Project"}, {"formula": "Bi24V2O41", "space_group": "P222", "share_of_atoms": 0.358, "formation_energy_eV_per_atom": -1.446, "structure_is_from": "the Materials Project"}], "energy_above_that_mixture_meV_per_atom": 1}, "notes_on_the_results": {"notes": ["Through its 7 O, each Bi shares edges with 7 Bi, and corners with 1 Bi and 3 V. Through its 4 O, V shares corners with 6 Bi and 1 V (V–O–V 180°).", "Such an estimate is often off by about 10 meV per atom. The estimate rests on a structure that a learned potential relaxed, and DFT didn't.", "Another structure of this formula, one from the Materials Project in space group P2_1/c, lies 5 meV per atom below the crystal. That structure has a formation energy of −1.881 eV per atom and 14.4 Å³ per atom, and is listed with 34 atoms in its primitive cell. On its own mesh of k-points, that structure's gap is 2.7 eV in r²SCAN.", "The relaxed crystal is itself among the listed phases, one from Alexandria.", "No moments survive from a start with parallel spins.", "The band gap is direct, at the zone-boundary point k = (0.5, 0, 0). Here k is in the reciprocal axes of the conventional cell.", "Without spin–orbit coupling, a wide gap in r²SCAN of an oxide of Bi is typically within about 10% of the measured edge of absorption."]}, "run_times": {"relaxation_and_ground_state": ["The learned potential PET-OMat, first guess at the structure, which DFT may not use (17 atoms): 11 s on 4 vCPUs (AMD EPYC).", "r²SCAN single point, 2 runs (17 atoms): 7 s (48 k-points, spin-polarised) and 12 s (196 k-points) on 16 vCPUs (AMD EPYC).", "r²SCAN single point (17 atoms, 24 k-points): 10 s on 4 vCPUs (AMD EPYC).", "r²SCAN relaxation (17 atoms, 48 k-points, 9 steps): 13 s on 16 vCPUs (AMD EPYC).", "r²SCAN single point with band energies (17 atoms, 48 k-points, bands at 146 k-points): 13 s on 16 vCPUs (AMD EPYC).", "r²SCAN single point with band energies (17 atoms, 48 k-points, bands at 8 k-points): 14 s on 4 vCPUs (AMD EPYC).", "r²SCAN+SOC single point with band energies (17 atoms, 24 k-points, bands at 12 k-points): 14 s on 16 vCPUs (AMD EPYC).", "Together these used 18 vCPU-minutes."]}}